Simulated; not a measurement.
{"formula": "HoVO4", "space_group": "I4_1/amd", "property": "relaxed structure and ground state", "method": {"name": "B3LYP", "program": "our DFT code", "in_general": "The crystal is relaxed with density functional theory in our DFT code, a plane-wave PAW code, using B3LYP, a hybrid functional that was fitted to molecules, with a fifth of exact exchange, with spin. DFT starts from a learned potential's guess (PET-MAD or PET-OMat) where that lies near the starting structure, and from the starting structure too where the guess goes far. A few collinear magnetic orders are tried wherever a moment survives, and the relaxation keeps the starting symmetry unless such an order lowers it. All this is at 0 K, for perfectly ordered crystals, without zero-point energy, spin–orbit coupling, a Hubbard U or long-range dispersion forces. Here r²SCAN relaxes each crystal first and searches its magnetic orders. B3LYP then relaxes it again on a coarser k-mesh, and its energy is corrected to the usual mesh by the change that r²SCAN shows between the two. In HSE06, where we tested it, that leaves an error of about 2 meV per atom in an insulator, and up to 20 in a metal. Where both functionals give a crystal no moments and a gap of over 0.15 eV, and r²SCAN shows that the coarser mesh displaces its structure, that is corrected in the same way.", "caveats": ["Holding 4f in the core can leave false steps in formation energy against La and Lu, which keep it in the valence. We haven't measured them in B3LYP. A frozen 4f shell overstates the lanthanides' contraction. In our r²SCAN tests against measured cells, insulators' volumes were typically 2% too large with Pr or Nd and 1 to 2% too small with Dy to Tm, against 0.5% too large with Y, La or Lu.", "Our PAW files hold the 4f electrons of Ho in the core, as those of a trivalent ion, so its 4f moments and levels are left out unless a method treats that shell by name."]}, "notes": ["Ho is calculated as trivalent, with its 4f electrons held in the core, so their moment and levels are left out. Its PAW file is pslibrary's, regenerated by Quantum ESPRESSO 7.5's atomic code with an added f projector that was set by agreement with VASP.", "Holding 4f in the core can leave false steps in formation energy against La and Lu, which keep it in the valence. We haven't measured them in B3LYP. A frozen 4f shell overstates the lanthanides' contraction. In our r²SCAN tests against measured cells, insulators' volumes were typically 2% too large with Pr or Nd and 1 to 2% too small with Dy to Tm, against 0.5% too large with Y, La or Lu."], "values": {"volume_Å3_per_atom": 13.41, "density_g_per_cm3": 5.77, "band_gap_eV": 4.78, "least_direct_gap_eV": 4.78, "magnetic_order_without_4f_moments": "none"}, "structure": {"origin_choice": 2, "cell": {"a": 7.149, "c": 6.299}, "sites": [["Ho", "4a", 0, 0.75, 0.125], ["V", "4b", 0, 0.25, 0.375], ["O", "16h", 0, 0.0665, 0.2019]], "relaxed_in": "B3LYP", "starting_structure": "a measured one from the Crystallography Open Database", "before_relaxation": {"space_group": "I4_1/amd", "origin_choice": 2, "cell": {"a": 7.121, "c": 6.293}, "sites": [["Ho", "4a", 0, 0.75, 0.125], ["V", "4b", 0, 0.25, 0.375], ["O", "16h", 0, 0.064, 0.203]]}}, "measured": ["Measured at an unlisted temperature: a = 7.121 Å and c = 6.293 Å (Fuess and Kallel, Journal of Solid State Chemistry 5, 11, 1972; COD 1526061). The relaxed volume is 0.9% larger. In the measured cell, the relaxed fractional coordinates put every atom within 0.02 Å of its measured place."], "notes_on_the_results": {"notes": ["Relaxed HoVO₄: space group I4_1/amd, 12 atoms in the primitive cell, 13.41 Å³ per atom, 5.77 g/cm³", "Neighbours: Ho has 8 O (4 at 2.31 and 4 at 2.44 Å) [distorted HoO₈ triangular dodecahedron]. V has 4 O at 1.71 Å [VO₄ tetrahedron, angles 101 to 114°]. O has 1 V at 1.71 Å and 2 Ho at 2.31 and 2.44 Å. The shortest Ho–V distance is 3.15 Å, Ho–Ho 3.91 Å and V–V 3.91 Å.", "Formation energy: −3.353 eV per atom, from hcp Ho (space group P6_3/mmc, with weak antiferromagnetic 5d moments in B3LYP), bcc V (space group Im-3m) and O₂ molecules.", "Magnetism: no moments. Ho's 4f moment is left out, since its 4f electrons are held in the core.", "r²SCAN had relaxed the crystal to 13.09 Å³ per atom.", "Band gap (B3LYP): 4.78 eV, direct, at Γ. On this structure r²SCAN's gap is 3.35 eV, and direct."]}, "run_times": {"this_calculation": ["Our DFT code, r²SCAN single point, 4 runs (12 atoms): from 5 s (3×3×3 k-mesh) to 13 s (256 k-points) on 4 vCPUs (AMD EPYC), summing to 36 s.", "Our DFT code, r²SCAN relaxation (12 atoms, 4×4×4 k-mesh, 6 steps): 9 s on 4 vCPUs (AMD EPYC).", "Our DFT code, B3LYP relaxation (12 atoms, 3×3×3 k-mesh, 5 steps): 60 s on 16 vCPUs (Intel Xeon).", "Our DFT code, r²SCAN single point with band energies, 3 runs (12 atoms, 4×4×4 k-mesh): from 5 s (bands at 9 k-points) to 13 s (bands at 10 k-points) on 4 vCPUs, summing to 25 s.", "Our DFT code, B3LYP single point with band energies (12 atoms, 32 k-points, bands at 1 k-point): 18 s on 16 vCPUs (AMD EPYC).", "Together these used 25 vCPU-minutes."]}}